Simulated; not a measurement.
{"formula": "Rb2Au(HF2)F4", "space_group": "I4/mmm", "property": "spin–orbit splittings at the band edges", "method": {"name": "r²SCAN with spin–orbit coupling", "program": "dft", "known_error": "In our tests on 11 semiconductors with no atom heavier than tellurium, r²SCAN's split-off energies were typically 5% under the measured ones (in Carrier and Wei, arXiv:cond-mat/0403409), while its gaps are usually too narrow, and its spin splittings have had only one test against measurement (Sakano et al., arXiv:1205.3005)."}, "notes": ["The bands, and so the gap, were made self-consistent with spin–orbit coupling, with no atom moved.", "The crystal has an inversion, which with time reversal keeps every level twofold, so no band's spins are split.", "Coordinates of k are in the reciprocal axes of the conventional cell.", "The remaining notes are on the crystal's structure and ground state.", "In our tests on compounds of Rh, Ir, Pd, Pt or Au with oxygen or a halogen, the gap in r²SCAN was typically 30 to 50% narrower than HSE06's, which may itself be too wide."], "structure": {"cell": {"a": 6.406, "c": 7.821}, "sites": [["Rb", "4d", 0, 0.5, 0.25], ["Au", "2a", 0, 0, 0], ["H", "2b", 0, 0, 0.5], ["F", "4e", 0, 0, 0.353], ["F", "8h", 0.2133, 0.2133, 0]], "relaxed_in": "r²SCAN", "starting_structure": "a calculated one from the Alexandria database"}, "values": {"r²SCAN_gap_without_the_coupling_eV": 2.56, "r²SCAN_gap_with_the_coupling_eV": 2.54, "valence_top_at": "zone-boundary point k = (0.5, 0, 0.5)", "conduction_bottom_at": "zone-boundary point k = (0.5, 0.5, 0.5)", "valence_spin_splitting_meV": 0, "valence_spin_splitting_coefficient_α_eV_Å": 0, "conduction_spin_splitting_meV": 0, "conduction_spin_splitting_coefficient_α_eV_Å": 0}, "ground_state": {"method": "r²SCAN", "program": "dft", "energy_above_hull_meV_per_atom": 43, "magnetic_order": "none"}, "notes_on_the_results": {"notes": ["Without the coupling, neither edge is a threefold level that lies clear of the other bands, so no split-off energy is given."]}, "run_times": {"this_property": ["r²SCAN+SOC single point with band energies (10 atoms, 75 k-points, with a search for the band edges over many further k-points): 9 s on 16 vCPUs (Intel Xeon)."]}}